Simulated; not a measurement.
{"fragment": "CH2N", "formula": "CH2N", "face": "Al₃Ti(110)", "about": "Part of a network of reactions for the thermal atomic layer deposition of Al3Ti on itself. The slab was cut from the crystal at rev-vdW-DF2's lattice (a = 3.833, c = 8.610 Å), and is 8.1 Å thick, with its lowest 57% of atoms held and Al outermost. In rev-vdW-DF2 it had the lowest surface energy of 23 endings of 9 low-index faces that aren't polar, each in its smallest cell, at chemical potentials midway between those of the film's equilibria with its two neighbouring solids. In rev-vdW-DF2's tests of this slab with Cl, CO and an adatom, a finer k-mesh than the energies' moved an energy of adsorption by up to 0.03 eV (1.9%), a wider cell (where the site was the same) by 0.007 eV (0.5%), and more held layers by 0.07 eV (4.5%), where the percentages are of those energies' mean size.", "method": "Plane-wave PAW DFT. rev-vdW-DF2 made the structures and vibrations, from starts that learned potentials proposed, and r²SCAN+rVV10, optB88-vdW and RPBE are single points on those structures. optB88-vdW is close kin to rev-vdW-DF2, so their agreement shows little, and RPBE has no dispersion, so it binds large fragments too weakly. A star marks what is adsorbed. Each fragment is alone in its cell on a clean face, where a film that grows is crowded and rough. Energies are electronic, with no zero-point energy unless they say so. The slab is Al66Ti18, with its lowest 48 atoms held, in a cell of 1.40 nm² by 25 Å, with a dipole correction. Its k-mesh is 2×2 shifted for structures and 3×3 shifted for energies, which are extrapolated from a Gaussian smearing of 0.2 eV. Each energy had a search for lower electronic states. rev-vdW-DF2's also tested for a magnet, and the other methods have spin only where it found one. Free molecules and solids were relaxed in rev-vdW-DF2 too, in cells and meshes of their own, and each method has one cutoff for them and the slab. Atoms count as bonded within 1.22 times the sum of their covalent radii plus 0.1 Å, and hollows of different stacking aren't told apart. Wavenumbers are with the slab held still, so by the reduced mass the stretch of a bond to one of its atoms is too low, by up to about half where that atom is much the lighter.", "search": "The learned potential PET-MAD relaxed 40 starts, which were made by docking it at random sites. It then tried 16 changes to the lowest. Another learned potential relaxed 96 more starts. DFT relaxed 3 of the proposed structures.", "known_errors": ["Against 9 binding energies of H, O and small molecules on Ru, Rh and Ir, derived from measurements, the mean absolute error was 0.33 eV (29% of the mean size) in rev-vdW-DF2, 0.49 (43%) in r²SCAN+rVV10, 0.33 (29%) in optB88-vdW and 0.29 (25%) in RPBE. In rev-vdW-DF2, all of them were too strong. RPBE's error is mostly that of NH₃ and two alkanes, which it binds too weakly or not at all. In rev-vdW-DF2, 7 differences between them of over 0.2 eV (0.61 on average) were 25% off, and 100% had the right sign. So rev-vdW-DF2 missed our pass mark (0.2 eV and 25%, with differences under 50% off and 85% right in sign). Trends between faces are barely tested. No measured case had a halogen, a precursor or a large ligand, or was on Mo or a compound.", "A random 75 early fragments were searched again, about three times as hard and from another seed. In rev-vdW-DF2 that found a state over 0.1 eV lower (3% of a mean formation energy) in 6 of them, by at most 0.8 eV. The larger ones among them had had about 50 to 65 starts on PET-MAD, where later ones have 112."], "formation_energy_eV": {"reaction": "CH4(g) + NH3(g) → CH2N* + 2.5 H2(g)", "rev-vdW-DF2": 0.54, "r²SCAN+rVV10": 0.75, "optB88-vdW": 0.44, "RPBE": 1.38, "range": "0.94 eV, 121% of their mean size (0.31 eV without RPBE)", "signs": "agree"}, "in_rev-vdW-DF2": {"bonded": "C to 1 Ti; N to 2 Al and 1 Ti", "bonds_to_the_slab_Å": {"C1–Ti(s)": [2.46], "N4–Al(s)": [1.88, 1.88], "N4–Ti(s)": [2.24]}, "own_bonds_Å": {"C1–H2": 1.1, "C1–H3": 1.1, "C1–N4": 1.39}, "bader_charge_e": -1.68, "bader_charges_e": {"C1": 0.15, "H2": 0.01, "H3": 0.01, "N4": -1.84}, "work_function_eV": {"clean": 4.3, "with_it": 4.12}, "d_band_centre_of_the_bonded_atoms_when_clean_eV": 1.23, "largest_move_of_a_slab_atom_Å": 0.17, "wavenumbers_cm-1": "176 204 361 385 525 651 887 1146 1189 1425 2938 3008", "poses_and_their_eV_above_it_on_the_structures_mesh": [["C to 1 Ti; N to 2 Al and 1 Ti", 0.0], ["C to 1 Al; N to 2 Al and 1 Ti", 0.42]], "structure_Å": "C1 0.00 0.00 1.31; H2 -0.92 0.28 1.83; H3 0.91 0.30 1.85; N4 0.01 -1.24 0.70; Ti(s) 0.02 0.03 -1.15; Al(s) -1.48 -2.18 0.03; Al(s) 1.51 -2.18 0.03"}, "run_times": ["a search for a fragment's poses with the learned potential PET-MAD (88 atoms): 161 s on 16 vCPUs (AMD EPYC).", "relaxations with a learned potential, and not DFT (88 atoms): 19 s on one shared H100.", "rev-vdW-DF2 relaxation of a slab, 4 runs (84 to 88 atoms): 22 to 218 s each on 16 vCPUs (AMD EPYC, Intel Xeon).", "rev-vdW-DF2 single point on a slab, with a search for lower electronic states, 3 runs (84 to 88 atoms): 16 to 246 s each on 16 vCPUs (AMD EPYC, Intel Xeon).", "r²SCAN+rVV10 single point on a slab, with a search for lower electronic states, 2 runs (84 to 88 atoms): 87 to 136 s each on 16 vCPUs (AMD EPYC, Intel Xeon).", "optB88-vdW single point on a slab, with a search for lower electronic states, 2 runs (84 to 88 atoms): 23 to 72 s each on 16 vCPUs (AMD EPYC, Intel Xeon).", "RPBE single point on a slab, with a search for lower electronic states, 2 runs (84 to 88 atoms): 21 to 45 s each on 16 vCPUs (AMD EPYC).", "rev-vdW-DF2 force constants of an adsorbate by finite differences in the DFT code (88 atoms): 270 s on 16 vCPUs (AMD EPYC)."]}